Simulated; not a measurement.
{"formula": "Y2Al3Ge", "space_group": "Pmm2", "property": "relaxed structure and formation energy", "method": {"name": "r²SCAN", "program": "dft", "known_error": "On alloys and other crystals with few anions or none in our tests, it missed measured formation enthalpies by 0.05 eV per atom and volumes by 1.5% on average. Its competing phases and elements may have used any of our builds. Put on one zero, their energies agreed within 0.13 meV per atom in nine of ten, but about one magnetic run in fifty ended in another state."}, "notes": ["A learned potential took the relaxation's first steps, and DFT finished it. No distortion of lower symmetry was looked for, except any that an order of spins or orbitals brings, so the crystal may be unstable against one.", "The hull is built from a list of measured and predicted phases of these elements, in the same method. Most of those were relaxed by a learned potential and then loosely by DFT, which in a few left the potential's cell as it was.", "In our tests the cohesive energies of 22 transition metals missed by 0.4 eV per atom on average, and a compound carries its elements' errors in proportion.", "The states at the Fermi level are averaged over about 0.1 eV.", "A label such as Y1 counts that element's sites, in the structure's order.", "The formation energy is relative to hcp Y (ferromagnetic in r²SCAN, unlike the real metal; the moments lower that metal by about 40 meV per Y atom), fcc Al and diamond Ge.", "Our list of phases has no other structure of this formula, so none was compared."], "structure": {"cell": {"a": 4.049, "b": 4.28, "c": 7.416}, "sites": [["Y", "1a", 0, 0, 0], ["Y", "1b", 0, 0.5, 0.4901], ["Al", "1c", 0.5, 0, 0.3282], ["Al", "1c", 0.5, 0, 0.6637], ["Al", "1d", 0.5, 0.5, 0.8301], ["Ge", "1d", 0.5, 0.5, 0.1607]], "relaxed_in": "r²SCAN", "before_relaxation": {"source": "a calculated one from the Alexandria database", "space_group": "Pmm2", "cell": {"a": 3.916, "b": 4.339, "c": 7.519}, "sites": [["Y", "1a", 0, 0, 0], ["Y", "1b", 0, 0.5, 0.4867], ["Al", "1c", 0.5, 0, 0.3269], ["Al", "1c", 0.5, 0, 0.6616], ["Al", "1d", 0.5, 0.5, 0.8289], ["Ge", "1d", 0.5, 0.5, 0.1589]]}}, "values": {"formation_energy_eV_per_atom": -0.598, "energy_above_hull_meV_per_atom": 54, "cohesive_energy_eV_per_atom": 4.41, "band_gap_eV": 0.0, "states_at_fermi_level_per_eV_per_atom": 0.35, "unenhanced_sommerfeld_coefficient_mJ_per_K2_per_mol_of_atoms": 0.83, "density_g_per_cm3": 4.28, "volume_Å3_per_atom": 21.42, "magnetic_order": "none", "dimensions_of_bonding": 3, "is_polar": true, "nearest_neighbours_Å": {"Al–Ge": 2.45, "Al–Al": 2.47, "Y–Al": 3.17, "Y–Ge": 3.17}, "neighbours": {"Y1": "8 Al (2 at 3.17, 4 at 3.20 and 2 at 3.21 Å) and 4 Ge at 3.18 Å", "Y2": "2 Ge at 3.17 Å and 10 Al (4 at 3.18, 4 at 3.22 and 2 at 3.23 Å)", "Al1": "2 Ge at 2.47 Å, 1 Al at 2.49 Å and 6 Y (2 at 3.17 and 4 at 3.18 Å)", "Al2": "3 Al (2 at 2.47 and 1 at 2.49 Å) and 6 Y (2 at 3.21 and 4 at 3.22 Å)", "Al3": "1 Ge at 2.45 Å, 2 Al at 2.47 Å and 6 Y (4 at 3.20 and 2 at 3.23 Å)", "Ge": "3 Al (1 at 2.45 and 2 at 2.47 Å) and 6 Y (2 at 3.17 and 4 at 3.18 Å)"}, "lowest_mixture_of_other_formulas": [{"formula": "YAl2", "space_group": "Fd-3m", "share_of_atoms": 0.5, "formation_energy_eV_per_atom": -0.581, "structure_is_from": "the Materials Project"}, {"formula": "YAlGe", "space_group": "Cmcm", "share_of_atoms": 0.5, "formation_energy_eV_per_atom": -0.724, "structure_is_from": "the Materials Project"}], "energy_above_that_mixture_meV_per_atom": 54}, "notes_on_the_results": {"notes": ["The relaxed crystal is itself among the listed phases, one built by analogy with a form of Nd₂Al₃Ge.", "No lower state came from starting with parallel spins."]}, "run_times": {"relaxation_and_ground_state": ["The learned potential PET-MAD, first guess at the structure, which DFT may not use (6 atoms): 9 s on 4 vCPUs (AMD EPYC).", "r²SCAN single point, 5 runs (6 atoms): from 9 s (240 k-points, light settings) to 21 s (720 k-points) on 4 vCPUs, summing to 78 s.", "r²SCAN relaxation (6 atoms, 320 k-points, 6 steps): 24 s on 4 vCPUs (Intel Xeon).", "r²SCAN single point with band energies (6 atoms, 336 k-points, bands at 296 k-points): 9 s on 16 vCPUs (AMD EPYC).", "Together these used 9.8 vCPU-minutes."]}}